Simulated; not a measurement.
{"material": "amorphous Si₀.₇Ca₀.₃O₁.₇ on 4H-SiC", "family": "amorphous insulators on GaN and silicon carbide", "design": {"channel": "4H-SiC", "host": "Si", "guest": "Ca", "share": 0.3, "nitrogen": 0}, "what": "one periodic stack of amorphous Si₀.₇Ca₀.₃O₁.₇ and 4H-SiC(0001), with two interfaces", "formula": "Ca12C120H24O80Si148", "method": "Quenched from the melt with the learned potential PET-MAD, and partly relaxed in r²SCAN with the channel's inner planes held. The barriers use this stack's line-up, HSE06 edges for the channel, and dielectric-dependent PBE0 edges for the vibrating glass. The channel is two mirrored halves, whose backs are capped with hydrogen and face each other across a gap.", "check_against_measurements": {"summary": "Barriers for holes were compared with 18 photoemission values from three groups, mostly of simple oxides on GaN. A change of insulator within one group's values was 0.63 eV off, against 1.03 eV for predicting no change, but among the metal oxides alone it was hardly better than predicting no change. Barriers for electrons failed the same check (1.6 eV off, no better than no change), and oxynitrides, the interface's own dipole and the other properties are unchecked.", "properties": {"barrier for holes": {"bar": "missed, with an error in a change of 0.63 eV, where 0.5 was allowed and predicting no change gives 1.03", "least_change_taken_as_resolved": "0.65 eV"}}, "failed": {"barrier for electrons": "an error in a change of 1.63 eV, against a bar of 0.50 and 1.60 for predicting no change"}}, "known_limit": "Against 12 measured cases on GaN and SiC, ten of this method's conduction edges were within about 0.8 eV, as often high as low. MgO's was about 3 eV too low, and that of an oxide of Al and Ti 1.5 eV too high. So a change in the barrier for electrons between insulators was no better than predicting none.", "caveats": ["By our own rule, a cell is partly crystallised if its cations' strongest Bragg peak is over half a perfect crystal's. Glassy ones have 0.15 to 0.4 of it, and some lie between.", "The hybrid's gaps of these glasses can miss those of real films by about 2 eV either way. Silica's is 9.9 eV against a measured 8.9 (Afanas'ev and Stesmans, 2000), and MgO's barriers on GaN are 2.3 eV for holes and 0.1 for electrons, against a measured 1.2 and 2.8 (Supardan and colleagues, 2019)."], "against_photoemission": "This very pair wasn't compared. In the check's SiO₂ on 4H-SiC, the insulator's conduction edge over the channel's valence edge is 0.13 eV above one group's measured value, and the barrier for holes is 0.88 eV above one group's measured value. This design may miss by another amount.", "quench_ps": 13.8, "partly_crystallised": false, "strongest_bragg_peak_of_the_cations": 0.242, "barriers_ev": {"electrons": 1.826, "holes": 3.26}, "r2scan_gap_at_one_k_point_ev": 2.579, "largest_force_left_ev_angstrom": 0.127, "structure_from_learned_potential": {"lattice_angstrom": [[9.228, 5.328, 0.0], [-9.228, 5.328, 0.0], [0.0, 0.0, 47.136]], "sites_fractional": [["Si", 0.9981, 0.4949, 0.5819], ["Si", 0.164, 0.8381, 0.5814], ["Si", 0.0007, 0.0031, 0.5806], ["Si", 0.1654, 0.3335, 0.5801], ["Si", 0.3365, 0.6745, 0.584], ["Si", 0.3357, 0.1692, 0.5792], ["Si", 0.4996, 0.4996, 0.58], ["Si", 0.6665, 0.8274, 0.5814], ["Si", 0.501, 0.0, 0.5815], ["Si", 0.6654, 0.3318, 0.5842], ["Si", 0.829, 0.6639, 0.5817], ["Si", 0.8326, 0.167, 0.5798], ["C", 0.1658, 0.6685, 0.5705], ["C", 0.3334, 0.9995, 0.5676], ["C", 0.1672, 0.1681, 0.5669], ["C", 0.3325, 0.5039, 0.5693], ["C", 0.502, 0.8335, 0.5685], ["C", 0.5016, 0.3342, 0.5679], ["C", 0.6663, 0.6645, 0.5666], ["C", 0.8317, 0.9979, 0.5687], ["C", 0.6652, 0.1666, 0.5683], ["C", 0.8335, 0.4993, 0.5694], ["C", 0.9961, 0.8327, 0.5682], ["C", 0.9998, 0.3332, 0.5664], ["Si", 0.1666, 0.667, 0.5288], ["Si", 0.3335, 0.9996, 0.5278], ["Si", 0.1665, 0.167, 0.5274], ["Si", 0.3332, 0.5014, 0.5284], ["Si", 0.5003, 0.833, 0.5283], ["Si", 0.5009, 0.3336, 0.5279], ["Si", 0.6668, 0.6663, 0.5274], ["Si", 0.8328, 0.9992, 0.528], ["Si", 0.6661, 0.1669, 0.5282], ["Si", 0.8331, 0.4996, 0.5287], ["Si", 0.999, 0.8328, 0.528], ["Si", 0.9998, 0.3336, 0.5273], ["C", 0.1667, 0.5, 0.5147], ["C", 0.3333, 0.8333, 0.5147], ["C", 0.1667, 1.0, 0.5147], ["C", 0.3333, 0.3333, 0.5147], ["C", 0.5, 0.6667, 0.5147], ["C", 0.5, 0.1667, 0.5147], ["C", 0.6667, 0.5, 0.5147], ["C", 0.8333, 0.8333, 0.5147], ["C", 0.6667, 1.0, 0.5147], ["C", 0.8333, 0.3333, 0.5147], ["C", 0.0, 0.6667, 0.5147], ["C", 0.0, 0.1667, 0.5147], ["Si", 0.1667, 0.5, 0.4746], ["Si", 0.3333, 0.8333, 0.4746], ["Si", 0.1667, 1.0, 0.4746], ["Si", 0.3333, 0.3333, 0.4746], ["Si", 0.5, 0.6667, 0.4746], ["Si", 0.5, 0.1667, 0.4746], ["Si", 0.6667, 0.5, 0.4746], ["Si", 0.8333, 0.8333, 0.4746], ["Si", 0.6667, 1.0, 0.4746], ["Si", 0.8333, 0.3333, 0.4746], ["Si", 0.0, 0.6667, 0.4746], ["Si", 0.0, 0.1667, 0.4746], ["C", 0.1667, 0.6667, 0.4612], ["C", 0.3333, 0.0, 0.4612], ["C", 0.1667, 0.1667, 0.4612], ["C", 0.3333, 0.5, 0.4612], ["C", 0.5, 0.8333, 0.4612], ["C", 0.5, 0.3333, 0.4612], ["C", 0.6667, 0.6667, 0.4612], ["C", 0.8333, 0.0, 0.4612], ["C", 0.6667, 0.1667, 0.4612], ["C", 0.8333, 0.5, 0.4612], ["C", 0.0, 0.8333, 0.4612], ["C", 0.0, 0.3333, 0.4612], ["Si", 0.1667, 0.6667, 0.4211], ["Si", 0.3333, 0.0, 0.4211], ["Si", 0.1667, 0.1667, 0.4211], ["Si", 0.3333, 0.5, 0.4211], ["Si", 0.5, 0.8333, 0.4211], ["Si", 0.5, 0.3333, 0.4211], ["Si", 0.6667, 0.6667, 0.4211], ["Si", 0.8333, 0.0, 0.4211], ["Si", 0.6667, 0.1667, 0.4211], ["Si", 0.8333, 0.5, 0.4211], ["Si", 0.0, 0.8333, 0.4211], ["Si", 0.0, 0.3333, 0.4211], ["C", 1.0, 0.5, 0.4079], ["C", 0.1667, 0.8333, 0.4079], ["C", 0.0, 0.0, 0.4079], ["C", 0.1667, 0.3333, 0.4079], ["C", 0.3333, 0.6667, 0.4079], ["C", 0.3333, 0.1667, 0.4079], ["C", 0.5, 0.5, 0.4079], ["C", 0.6667, 0.8333, 0.4079], ["C", 0.5, 1.0, 0.4079], ["C", 0.6667, 0.3333, 0.4079], ["C", 0.8333, 0.6667, 0.4079], ["C", 0.8333, 0.1667, 0.4079], ["Si", 1.0, 0.5, 0.3677], ["Si", 0.1667, 0.8333, 0.3677], ["Si", 0.0, 0.0, 0.3677], ["Si", 0.1667, 0.3333, 0.3677], ["Si", 0.3333, 0.6667, 0.3677], ["Si", 0.3333, 0.1667, 0.3677], ["Si", 0.5, 0.5, 0.3677], ["Si", 0.6667, 0.8333, 0.3677], ["Si", 0.5, 1.0, 0.3677], ["Si", 0.6667, 0.3333, 0.3677], ["Si", 0.8333, 0.6667, 0.3677], ["Si", 0.8333, 0.1667, 0.3677], ["C", 0.1667, 0.6667, 0.3543], ["C", 0.3333, 0.0, 0.3543], ["C", 0.1667, 0.1667, 0.3543], ["C", 0.3333, 0.5, 0.3543], ["C", 0.5, 0.8333, 0.3543], ["C", 0.5, 0.3333, 0.3543], ["C", 0.6667, 0.6667, 0.3543], ["C", 0.8333, 0.0, 0.3543], ["C", 0.6667, 0.1667, 0.3543], ["C", 0.8333, 0.5, 0.3543], ["C", 0.0, 0.8333, 0.3543], ["C", 0.0, 0.3333, 0.3543], ["H", 0.1667, 0.6667, 0.3316], ["H", 0.3333, 0.0, 0.3316], ["H", 0.1667, 0.1667, 0.3316], ["H", 0.3333, 0.5, 0.3316], ["H", 0.5, 0.8333, 0.3316], ["H", 0.5, 0.3333, 0.3316], ["H", 0.6667, 0.6667, 0.3316], ["H", 0.8333, 0.0, 0.3316], ["H", 0.6667, 0.1667, 0.3316], ["H", 0.8333, 0.5, 0.3316], ["H", 0.0, 0.8333, 0.3316], ["H", 0.0, 0.3333, 0.3316], ["Si", 0.004, 0.5048, 0.0003], ["Si", 0.1648, 0.8381, 0.0005], ["Si", 0.0004, 0.0058, 0.0007], ["Si", 0.175, 0.3472, 0.999], ["Si", 0.3405, 0.6836, 0.9995], ["Si", 0.3356, 0.1699, 0.999], ["Si", 0.4982, 0.4984, 0.9994], ["Si", 0.6638, 0.8334, 0.9992], ["Si", 0.5023, 0.0125, 0.9988], ["Si", 0.674, 0.3452, 0.0007], ["Si", 0.836, 0.6719, 0.0023], ["Si", 0.8356, 0.1696, 0.9976], ["C", 0.1694, 0.673, 0.0129], ["C", 0.333, 0.0035, 0.0129], ["C", 0.1703, 0.1746, 0.0117], ["C", 0.3391, 0.5119, 0.013], ["C", 0.505, 0.846, 0.0133], ["C", 0.5012, 0.3349, 0.0133], ["C", 0.6651, 0.6663, 0.0128], ["C", 0.8322, 0.0013, 0.0126], ["C", 0.6704, 0.1746, 0.0123], ["C", 0.8394, 0.5069, 0.0144], ["C", 0.0016, 0.8398, 0.0149], ["C", 0.0034, 0.3371, 0.0124], ["Si", 0.1673, 0.6677, 0.0533], ["Si", 0.3334, 0.0005, 0.0533], ["Si", 0.1674, 0.1683, 0.0529], ["Si", 0.3344, 0.5024, 0.0531], ["Si", 0.5011, 0.836, 0.0532], ["Si", 0.4999, 0.3332, 0.0534], ["Si", 0.6658, 0.6664, 0.0533], ["Si", 0.8327, 1.0, 0.053], ["Si", 0.6673, 0.1677, 0.0528], ["Si", 0.8344, 0.5008, 0.054], ["Si", 0.0003, 0.8345, 0.0542], ["Si", 0.0006, 0.3336, 0.0528], ["C", 0.1667, 0.5, 0.0667], ["C", 0.3333, 0.8333, 0.0667], ["C", 0.1667, 1.0, 0.0667], ["C", 0.3333, 0.3333, 0.0667], ["C", 0.5, 0.6667, 0.0667], ["C", 0.5, 0.1667, 0.0667], ["C", 0.6667, 0.5, 0.0667], ["C", 0.8333, 0.8333, 0.0667], ["C", 0.6667, 1.0, 0.0667], ["C", 0.8333, 0.3333, 0.0667], ["C", 0.0, 0.6667, 0.0667], ["C", 0.0, 0.1667, 0.0667], ["Si", 0.1667, 0.5, 0.1068], ["Si", 0.3333, 0.8333, 0.1068], ["Si", 0.1667, 1.0, 0.1068], ["Si", 0.3333, 0.3333, 0.1068], ["Si", 0.5, 0.6667, 0.1068], ["Si", 0.5, 0.1667, 0.1068], ["Si", 0.6667, 0.5, 0.1068], ["Si", 0.8333, 0.8333, 0.1068], ["Si", 0.6667, 1.0, 0.1068], ["Si", 0.8333, 0.3333, 0.1068], ["Si", 0.0, 0.6667, 0.1068], ["Si", 0.0, 0.1667, 0.1068], ["C", 0.1667, 0.6667, 0.1202], ["C", 0.3333, 0.0, 0.1202], ["C", 0.1667, 0.1667, 0.1202], ["C", 0.3333, 0.5, 0.1202], ["C", 0.5, 0.8333, 0.1202], ["C", 0.5, 0.3333, 0.1202], ["C", 0.6667, 0.6667, 0.1202], ["C", 0.8333, 0.0, 0.1202], ["C", 0.6667, 0.1667, 0.1202], ["C", 0.8333, 0.5, 0.1202], ["C", 0.0, 0.8333, 0.1202], ["C", 0.0, 0.3333, 0.1202], ["Si", 0.1667, 0.6667, 0.1603], ["Si", 0.3333, 0.0, 0.1603], ["Si", 0.1667, 0.1667, 0.1603], ["Si", 0.3333, 0.5, 0.1603], ["Si", 0.5, 0.8333, 0.1603], ["Si", 0.5, 0.3333, 0.1603], ["Si", 0.6667, 0.6667, 0.1603], ["Si", 0.8333, 0.0, 0.1603], ["Si", 0.6667, 0.1667, 0.1603], ["Si", 0.8333, 0.5, 0.1603], ["Si", 0.0, 0.8333, 0.1603], ["Si", 0.0, 0.3333, 0.1603], ["C", 1.0, 0.5, 0.1735], ["C", 0.1667, 0.8333, 0.1735], ["C", 0.0, 0.0, 0.1735], ["C", 0.1667, 0.3333, 0.1735], ["C", 0.3333, 0.6667, 0.1735], ["C", 0.3333, 0.1667, 0.1735], ["C", 0.5, 0.5, 0.1735], ["C", 0.6667, 0.8333, 0.1735], ["C", 0.5, 1.0, 0.1735], ["C", 0.6667, 0.3333, 0.1735], ["C", 0.8333, 0.6667, 0.1735], ["C", 0.8333, 0.1667, 0.1735], ["Si", 1.0, 0.5, 0.2137], ["Si", 0.1667, 0.8333, 0.2137], ["Si", 0.0, 0.0, 0.2137], ["Si", 0.1667, 0.3333, 0.2137], ["Si", 0.3333, 0.6667, 0.2137], ["Si", 0.3333, 0.1667, 0.2137], ["Si", 0.5, 0.5, 0.2137], ["Si", 0.6667, 0.8333, 0.2137], ["Si", 0.5, 1.0, 0.2137], ["Si", 0.6667, 0.3333, 0.2137], ["Si", 0.8333, 0.6667, 0.2137], ["Si", 0.8333, 0.1667, 0.2137], ["C", 0.1667, 0.6667, 0.227], ["C", 0.3333, 0.0, 0.227], ["C", 0.1667, 0.1667, 0.227], ["C", 0.3333, 0.5, 0.227], ["C", 0.5, 0.8333, 0.227], ["C", 0.5, 0.3333, 0.227], ["C", 0.6667, 0.6667, 0.227], ["C", 0.8333, 0.0, 0.227], ["C", 0.6667, 0.1667, 0.227], ["C", 0.8333, 0.5, 0.227], ["C", 0.0, 0.8333, 0.227], ["C", 0.0, 0.3333, 0.227], ["H", 0.1667, 0.6667, 0.2497], ["H", 0.3333, 0.0, 0.2497], ["H", 0.1667, 0.1667, 0.2497], ["H", 0.3333, 0.5, 0.2497], ["H", 0.5, 0.8333, 0.2497], ["H", 0.5, 0.3333, 0.2497], ["H", 0.6667, 0.6667, 0.2497], ["H", 0.8333, 0.0, 0.2497], ["H", 0.6667, 0.1667, 0.2497], ["H", 0.8333, 0.5, 0.2497], ["H", 0.0, 0.8333, 0.2497], ["H", 0.0, 0.3333, 0.2497], ["O", 0.2041, 0.3757, 0.9648], ["Si", 0.4978, 0.7676, 0.9431], ["O", 0.9631, 0.41, 0.7262], ["O", 0.1872, 0.0455, 0.6609], ["O", 0.3217, 0.1587, 0.6139], ["O", 0.9137, 0.9132, 0.7347], ["O", 0.0944, 0.5849, 0.7692], ["O", 0.6367, 0.8073, 0.9651], ["O", 0.5205, 0.1031, 0.8669], ["O", 0.2123, 0.4473, 0.8693], ["O", 0.378, 0.9654, 0.8209], ["O", 0.2784, 0.3398, 0.9154], ["Si", 0.7036, 0.3869, 0.933], ["Si", 0.9002, 0.6678, 0.9055], ["Si", 0.3571, 0.0383, 0.8804], ["O", 0.0325, 0.0147, 0.783], ["O", 0.9553, 0.8277, 0.9212], ["O", 0.7418, 0.5365, 0.9162], ["Ca", 0.016, 0.107, 0.677], ["Ca", 0.1949, 0.1726, 0.8241], ["O", 0.612, 0.0596, 0.7544], ["Si", 0.0626, 0.5285, 0.7011], ["O", 0.6635, 0.3277, 0.6177], ["Si", 0.1624, 0.7349, 0.7505], ["O", 0.4935, 0.0366, 0.9638], ["O", 0.0074, 0.2003, 0.8961], ["Si", 0.2476, 0.8202, 0.8375], ["Si", 0.0493, 0.4204, 0.7567], ["Ca", 0.0747, 0.7771, 0.6665], ["O", 0.5354, 0.2676, 0.8228], ["Si", 0.587, 0.5305, 0.6939], ["O", 0.8375, 0.3601, 0.9238], ["Ca", 0.4158, 0.112, 0.6791], ["O", 0.2226, 0.4238, 0.8154], ["O", 0.9128, 0.7035, 0.8727], ["O", 0.2679, 0.6782, 0.8317], ["O", 0.335, 0.8247, 0.7579], ["O", 0.0095, 0.5123, 0.9659], ["O", 0.3489, 0.7062, 0.6187], ["Si", 0.2568, 0.415, 0.7141], ["O", 0.4286, 0.6066, 0.9285], ["O", 0.1574, 0.869, 0.6161], ["O", 0.4289, 0.4925, 0.7072], ["O", 0.3192, 0.8774, 0.6603], ["Ca", 0.7685, 0.1025, 0.9209], ["O", 0.2653, 0.8665, 0.8706], ["O", 0.5552, 0.8674, 0.659], ["O", 0.1934, 0.4964, 0.6942], ["O", 0.5129, 0.5132, 0.6145], ["O", 0.0214, 0.6321, 0.9165], ["Si", 0.5299, 0.113, 0.832], ["Ca", 0.3836, 0.6164, 0.7916], ["O", 0.8345, 0.1628, 0.9642], ["Si", 0.1493, 0.3577, 0.8985], ["O", 0.1403, 0.8421, 0.9655], ["O", 0.9737, 0.2843, 0.661], ["Ca", 0.2332, 0.1256, 0.7483], ["Si", 0.461, 0.962, 0.7387], ["O", 0.6997, 0.6671, 0.7139], ["O", 0.8051, 0.6591, 0.617], ["O", 0.0265, 0.0176, 0.6156], ["Si", 0.0005, 0.318, 0.6284], ["Si", 0.4231, 0.8539, 0.6393], ["O", 0.0012, 0.454, 0.839], ["Si", 0.6534, 0.6484, 0.6294], ["O", 0.854, 0.6899, 0.9676], ["Si", 0.5291, 0.3508, 0.7932], ["O", 0.2119, 0.4431, 0.7474], ["Ca", 0.683, 0.2805, 0.7326], ["Ca", 0.0931, 0.0501, 0.8953], ["O", 0.5567, 0.2433, 0.9238], ["Si", 0.9908, 0.8365, 0.9552], ["Si", 0.3467, 0.4477, 0.9433], ["O", 0.1224, 0.461, 0.9197], ["O", 0.0062, 0.9685, 0.8503], ["Si", 0.7055, 0.6896, 0.7994], ["O", 0.3414, 0.1633, 0.9637], ["O", 0.6451, 0.1253, 0.6855], ["O", 0.4879, 0.8782, 0.7124], ["O", 0.659, 0.366, 0.7736], ["O", 0.9676, 0.5389, 0.6765], ["O", 0.9981, 0.9853, 0.9656], ["O", 0.6244, 0.6118, 0.6626], ["Si", 0.0028, 0.4899, 0.9324], ["O", 0.5565, 0.8949, 0.921], ["O", 0.6664, 0.7983, 0.616], ["Si", 0.8167, 0.8338, 0.7062], ["O", 0.8021, 0.7164, 0.8274], ["O", 0.1348, 0.6901, 0.717], ["O", 0.8541, 0.1813, 0.6141], ["O", 0.6334, 0.7888, 0.7944], ["O", 0.9252, 0.8546, 0.6813], ["O", 0.6755, 0.1275, 0.8194], ["Si", 0.9565, 0.8037, 0.844], ["Si", 0.1761, 0.0265, 0.6276], ["O", 0.7564, 0.9466, 0.6977], ["O", 0.3577, 0.7219, 0.9656], ["O", 0.0959, 0.8398, 0.7564], ["O", 0.3267, 0.0217, 0.9153], ["O", 0.5669, 0.5217, 0.7996], ["O", 0.8247, 0.7176, 0.7745], ["O", 0.4774, 0.4665, 0.9649], ["O", 0.9346, 0.2933, 0.7759], ["O", 0.495, 0.9889, 0.6161], ["O", 0.6053, 0.3882, 0.6933], ["Ca", 0.7698, 0.3411, 0.6583], ["O", 0.2868, 0.128, 0.8674], ["Si", 0.1642, 0.4922, 0.8394], ["Si", 0.9613, 0.8692, 0.7646], ["Si", 0.6135, 0.9591, 0.6884], ["O", 0.6912, 0.3826, 0.9669], ["O", 0.1855, 0.2425, 0.7111], ["O", 0.9973, 0.4648, 0.6167], ["Si", 0.4277, 0.1106, 0.9424], ["Ca", 0.7591, 0.0401, 0.786], ["O", 0.0868, 0.7895, 0.8273], ["Ca", 0.8258, 0.3718, 0.8099], ["O", 0.1471, 0.3281, 0.615], ["O", 0.3982, 0.0661, 0.7273], ["O", 0.3628, 0.2619, 0.7832]]}, "structure_after_r2scan": {"lattice_angstrom": [[9.228, 5.328, 0.0], [-9.228, 5.328, 0.0], [0.0, 0.0, 47.136]], "sites_fractional": [["Si", 0.998, 0.4925, 0.5821], ["Si", 0.1635, 0.8347, 0.5809], ["Si", 0.0003, 0.0006, 0.5809], ["Si", 0.1649, 0.3307, 0.5802], ["Si", 0.3352, 0.6704, 0.5834], ["Si", 0.3349, 0.1663, 0.5795], ["Si", 0.4983, 0.4966, 0.5798], ["Si", 0.6659, 0.8243, 0.5817], ["Si", 0.4999, 0.9964, 0.5818], ["Si", 0.6645, 0.3291, 0.5841], ["Si", 0.8285, 0.6611, 0.5817], ["Si", 0.8315, 0.1647, 0.58], ["C", 0.165, 0.6656, 0.5702], ["C", 0.3334, 0.9974, 0.5677], ["C", 0.1667, 0.1658, 0.5671], ["C", 0.3315, 0.5008, 0.5691], ["C", 0.5017, 0.8309, 0.5686], ["C", 0.5003, 0.3314, 0.568], ["C", 0.6657, 0.6622, 0.5666], ["C", 0.8312, 0.9958, 0.569], ["C", 0.6641, 0.1636, 0.5685], ["C", 0.8333, 0.497, 0.5695], ["C", 0.9955, 0.8305, 0.5683], ["C", 0.9992, 0.3308, 0.5666], ["Si", 0.1662, 0.6664, 0.5287], ["Si", 0.3337, 0.9994, 0.5278], ["Si", 0.1665, 0.1666, 0.5275], ["Si", 0.3329, 0.5007, 0.5283], ["Si", 0.5005, 0.8327, 0.5283], ["Si", 0.5006, 0.3329, 0.528], ["Si", 0.6667, 0.666, 0.5275], ["Si", 0.8327, 0.9987, 0.5282], ["Si", 0.6658, 0.1662, 0.5284], ["Si", 0.8332, 0.4992, 0.5287], ["Si", 0.9986, 0.8324, 0.528], ["Si", 0.9997, 0.3332, 0.5274], ["C", 0.1667, 0.5, 0.5147], ["C", 0.3333, 0.8333, 0.5147], ["C", 0.1667, 1.0, 0.5147], ["C", 0.3333, 0.3333, 0.5147], ["C", 0.5, 0.6667, 0.5147], ["C", 0.5, 0.1667, 0.5147], ["C", 0.6667, 0.5, 0.5147], ["C", 0.8333, 0.8333, 0.5147], ["C", 0.6667, 1.0, 0.5147], ["C", 0.8333, 0.3333, 0.5147], ["C", 0.0, 0.6667, 0.5147], ["C", 0.0, 0.1667, 0.5147], ["Si", 0.1667, 0.5, 0.4746], ["Si", 0.3333, 0.8333, 0.4746], ["Si", 0.1667, 1.0, 0.4746], ["Si", 0.3333, 0.3333, 0.4746], ["Si", 0.5, 0.6667, 0.4746], ["Si", 0.5, 0.1667, 0.4746], ["Si", 0.6667, 0.5, 0.4746], ["Si", 0.8333, 0.8333, 0.4746], ["Si", 0.6667, 1.0, 0.4746], ["Si", 0.8333, 0.3333, 0.4746], ["Si", 0.0, 0.6667, 0.4746], ["Si", 0.0, 0.1667, 0.4746], ["C", 0.1667, 0.6667, 0.4612], ["C", 0.3333, 0.0, 0.4612], ["C", 0.1667, 0.1667, 0.4612], ["C", 0.3333, 0.5, 0.4612], ["C", 0.5, 0.8333, 0.4612], ["C", 0.5, 0.3333, 0.4612], ["C", 0.6667, 0.6667, 0.4612], ["C", 0.8333, 0.0, 0.4612], ["C", 0.6667, 0.1667, 0.4612], ["C", 0.8333, 0.5, 0.4612], ["C", 0.0, 0.8333, 0.4612], ["C", 0.0, 0.3333, 0.4612], ["Si", 0.1667, 0.6667, 0.4211], ["Si", 0.3333, 0.0, 0.4211], ["Si", 0.1667, 0.1667, 0.4211], ["Si", 0.3333, 0.5, 0.4211], ["Si", 0.5, 0.8333, 0.4211], ["Si", 0.5, 0.3333, 0.4211], ["Si", 0.6667, 0.6667, 0.4211], ["Si", 0.8333, 0.0, 0.4211], ["Si", 0.6667, 0.1667, 0.4211], ["Si", 0.8333, 0.5, 0.4211], ["Si", 0.0, 0.8333, 0.4211], ["Si", 0.0, 0.3333, 0.4211], ["C", 1.0, 0.5, 0.4079], ["C", 0.1667, 0.8333, 0.4079], ["C", 0.0, 0.0, 0.4079], ["C", 0.1667, 0.3333, 0.4079], ["C", 0.3333, 0.6667, 0.4079], ["C", 0.3333, 0.1667, 0.4079], ["C", 0.5, 0.5, 0.4079], ["C", 0.6667, 0.8333, 0.4079], ["C", 0.5, 1.0, 0.4079], ["C", 0.6667, 0.3333, 0.4079], ["C", 0.8333, 0.6667, 0.4079], ["C", 0.8333, 0.1667, 0.4079], ["Si", 1.0, 0.5, 0.3677], ["Si", 0.1667, 0.8333, 0.3677], ["Si", 0.0, 0.0, 0.3677], ["Si", 0.1667, 0.3333, 0.3677], ["Si", 0.3333, 0.6667, 0.3677], ["Si", 0.3333, 0.1667, 0.3677], ["Si", 0.5, 0.5, 0.3677], ["Si", 0.6667, 0.8333, 0.3677], ["Si", 0.5, 1.0, 0.3677], ["Si", 0.6667, 0.3333, 0.3677], ["Si", 0.8333, 0.6667, 0.3677], ["Si", 0.8333, 0.1667, 0.3677], ["C", 0.1667, 0.6667, 0.3543], ["C", 0.3333, 0.0, 0.3543], ["C", 0.1667, 0.1667, 0.3543], ["C", 0.3333, 0.5, 0.3543], ["C", 0.5, 0.8333, 0.3543], ["C", 0.5, 0.3333, 0.3543], ["C", 0.6667, 0.6667, 0.3543], ["C", 0.8333, 0.0, 0.3543], ["C", 0.6667, 0.1667, 0.3543], ["C", 0.8333, 0.5, 0.3543], ["C", 0.0, 0.8333, 0.3543], ["C", 0.0, 0.3333, 0.3543], ["H", 0.1667, 0.6667, 0.3316], ["H", 0.3333, 0.0, 0.3316], ["H", 0.1667, 0.1667, 0.3316], ["H", 0.3333, 0.5, 0.3316], ["H", 0.5, 0.8333, 0.3316], ["H", 0.5, 0.3333, 0.3316], ["H", 0.6667, 0.6667, 0.3316], ["H", 0.8333, 0.0, 0.3316], ["H", 0.6667, 0.1667, 0.3316], ["H", 0.8333, 0.5, 0.3316], ["H", 0.0, 0.8333, 0.3316], ["H", 0.0, 0.3333, 0.3316], ["Si", 0.0018, 0.5007, 0.0001], ["Si", 0.1634, 0.8345, 0.0008], ["Si", 0.998, 0.0021, 0.0008], ["Si", 0.1728, 0.3435, 0.9994], ["Si", 0.3381, 0.6789, 0.9998], ["Si", 0.3337, 0.1659, 0.9991], ["Si", 0.4966, 0.4951, 0.9999], ["Si", 0.6616, 0.8302, 0.9994], ["Si", 0.5005, 0.0086, 0.9992], ["Si", 0.6712, 0.3407, 0.0009], ["Si", 0.8336, 0.6679, 0.0025], ["Si", 0.834, 0.1667, 0.9982], ["C", 0.167, 0.6691, 0.0128], ["C", 0.3314, 0.0003, 0.0131], ["C", 0.1684, 0.1712, 0.0116], ["C", 0.3373, 0.5085, 0.0133], ["C", 0.503, 0.8425, 0.0134], ["C", 0.4994, 0.3317, 0.0134], ["C", 0.6637, 0.664, 0.0129], ["C", 0.8304, 0.9983, 0.0127], ["C", 0.6687, 0.1715, 0.0125], ["C", 0.8373, 0.5032, 0.0142], ["C", 0.9999, 0.8367, 0.015], ["C", 0.002, 0.3345, 0.0126], ["Si", 0.1668, 0.6669, 0.0532], ["Si", 0.333, 0.9999, 0.0533], ["Si", 0.1671, 0.1676, 0.0528], ["Si", 0.3342, 0.502, 0.0532], ["Si", 0.5009, 0.8355, 0.0532], ["Si", 0.4995, 0.3325, 0.0534], ["Si", 0.6655, 0.6659, 0.0533], ["Si", 0.8323, 0.9993, 0.0529], ["Si", 0.667, 0.1671, 0.0529], ["Si", 0.8342, 0.5002, 0.0538], ["Si", 0.0, 0.834, 0.0542], ["Si", 0.0003, 0.3333, 0.0528], ["C", 0.1667, 0.5, 0.0667], ["C", 0.3333, 0.8333, 0.0667], ["C", 0.1667, 1.0, 0.0667], ["C", 0.3333, 0.3333, 0.0667], ["C", 0.5, 0.6667, 0.0667], ["C", 0.5, 0.1667, 0.0667], ["C", 0.6667, 0.5, 0.0667], ["C", 0.8333, 0.8333, 0.0667], ["C", 0.6667, 1.0, 0.0667], ["C", 0.8333, 0.3333, 0.0667], ["C", 0.0, 0.6667, 0.0667], ["C", 0.0, 0.1667, 0.0667], ["Si", 0.1667, 0.5, 0.1068], ["Si", 0.3333, 0.8333, 0.1068], ["Si", 0.1667, 1.0, 0.1068], ["Si", 0.3333, 0.3333, 0.1068], ["Si", 0.5, 0.6667, 0.1068], ["Si", 0.5, 0.1667, 0.1068], ["Si", 0.6667, 0.5, 0.1068], ["Si", 0.8333, 0.8333, 0.1068], ["Si", 0.6667, 1.0, 0.1068], ["Si", 0.8333, 0.3333, 0.1068], ["Si", 0.0, 0.6667, 0.1068], ["Si", 0.0, 0.1667, 0.1068], ["C", 0.1667, 0.6667, 0.1202], ["C", 0.3333, 0.0, 0.1202], ["C", 0.1667, 0.1667, 0.1202], ["C", 0.3333, 0.5, 0.1202], ["C", 0.5, 0.8333, 0.1202], ["C", 0.5, 0.3333, 0.1202], ["C", 0.6667, 0.6667, 0.1202], ["C", 0.8333, 0.0, 0.1202], ["C", 0.6667, 0.1667, 0.1202], ["C", 0.8333, 0.5, 0.1202], ["C", 0.0, 0.8333, 0.1202], ["C", 0.0, 0.3333, 0.1202], ["Si", 0.1667, 0.6667, 0.1603], ["Si", 0.3333, 0.0, 0.1603], ["Si", 0.1667, 0.1667, 0.1603], ["Si", 0.3333, 0.5, 0.1603], ["Si", 0.5, 0.8333, 0.1603], ["Si", 0.5, 0.3333, 0.1603], ["Si", 0.6667, 0.6667, 0.1603], ["Si", 0.8333, 0.0, 0.1603], ["Si", 0.6667, 0.1667, 0.1603], ["Si", 0.8333, 0.5, 0.1603], ["Si", 0.0, 0.8333, 0.1603], ["Si", 0.0, 0.3333, 0.1603], ["C", 1.0, 0.5, 0.1735], ["C", 0.1667, 0.8333, 0.1735], ["C", 0.0, 0.0, 0.1735], ["C", 0.1667, 0.3333, 0.1735], ["C", 0.3333, 0.6667, 0.1735], ["C", 0.3333, 0.1667, 0.1735], ["C", 0.5, 0.5, 0.1735], ["C", 0.6667, 0.8333, 0.1735], ["C", 0.5, 1.0, 0.1735], ["C", 0.6667, 0.3333, 0.1735], ["C", 0.8333, 0.6667, 0.1735], ["C", 0.8333, 0.1667, 0.1735], ["Si", 1.0, 0.5, 0.2137], ["Si", 0.1667, 0.8333, 0.2137], ["Si", 0.0, 0.0, 0.2137], ["Si", 0.1667, 0.3333, 0.2137], ["Si", 0.3333, 0.6667, 0.2137], ["Si", 0.3333, 0.1667, 0.2137], ["Si", 0.5, 0.5, 0.2137], ["Si", 0.6667, 0.8333, 0.2137], ["Si", 0.5, 1.0, 0.2137], ["Si", 0.6667, 0.3333, 0.2137], ["Si", 0.8333, 0.6667, 0.2137], ["Si", 0.8333, 0.1667, 0.2137], ["C", 0.1667, 0.6667, 0.227], ["C", 0.3333, 0.0, 0.227], ["C", 0.1667, 0.1667, 0.227], ["C", 0.3333, 0.5, 0.227], ["C", 0.5, 0.8333, 0.227], ["C", 0.5, 0.3333, 0.227], ["C", 0.6667, 0.6667, 0.227], ["C", 0.8333, 0.0, 0.227], ["C", 0.6667, 0.1667, 0.227], ["C", 0.8333, 0.5, 0.227], ["C", 0.0, 0.8333, 0.227], ["C", 0.0, 0.3333, 0.227], ["H", 0.1667, 0.6667, 0.2497], ["H", 0.3333, 0.0, 0.2497], ["H", 0.1667, 0.1667, 0.2497], ["H", 0.3333, 0.5, 0.2497], ["H", 0.5, 0.8333, 0.2497], ["H", 0.5, 0.3333, 0.2497], ["H", 0.6667, 0.6667, 0.2497], ["H", 0.8333, 0.0, 0.2497], ["H", 0.6667, 0.1667, 0.2497], ["H", 0.8333, 0.5, 0.2497], ["H", 0.0, 0.8333, 0.2497], ["H", 0.0, 0.3333, 0.2497], ["O", 0.2017, 0.3728, 0.9652], ["Si", 0.4927, 0.7602, 0.9432], ["O", 0.9551, 0.38, 0.7255], ["O", 0.1831, 0.0301, 0.6612], ["O", 0.3196, 0.1529, 0.6143], ["O", 0.9142, 0.8801, 0.7324], ["O", 0.0858, 0.5495, 0.7694], ["O", 0.6332, 0.8034, 0.9651], ["O", 0.5042, 0.074, 0.8672], ["O", 0.1998, 0.4105, 0.8696], ["O", 0.3677, 0.9245, 0.8218], ["O", 0.2786, 0.3296, 0.9168], ["Si", 0.695, 0.3737, 0.9331], ["Si", 0.8953, 0.6544, 0.9062], ["Si", 0.3409, 0.0045, 0.8811], ["O", 0.0172, 0.9809, 0.7813], ["O", 0.953, 0.814, 0.9219], ["O", 0.7362, 0.5246, 0.9163], ["Ca", 0.0051, 0.0844, 0.6747], ["Ca", 0.1796, 0.1368, 0.8211], ["O", 0.6024, 0.0233, 0.7553], ["Si", 0.0547, 0.5021, 0.7008], ["O", 0.6614, 0.3234, 0.6177], ["Si", 0.1543, 0.701, 0.7511], ["O", 0.4917, 0.0303, 0.9641], ["O", 0.0018, 0.1717, 0.8981], ["Si", 0.2376, 0.7829, 0.839], ["Si", 0.0393, 0.3865, 0.7561], ["Ca", 0.0639, 0.7501, 0.6624], ["O", 0.5187, 0.2267, 0.8217], ["Si", 0.5796, 0.5061, 0.6927], ["O", 0.8273, 0.3441, 0.9239], ["Ca", 0.4068, 0.0907, 0.6802], ["O", 0.2099, 0.3868, 0.8155], ["O", 0.9094, 0.7045, 0.874], ["O", 0.2535, 0.6388, 0.833], ["O", 0.327, 0.7904, 0.7584], ["O", 0.0057, 0.5036, 0.9654], ["O", 0.3452, 0.6966, 0.6183], ["Si", 0.2488, 0.3869, 0.7132], ["O", 0.4241, 0.5992, 0.9287], ["O", 0.1571, 0.8625, 0.6158], ["O", 0.4217, 0.4652, 0.7067], ["O", 0.3133, 0.8603, 0.6604], ["Ca", 0.7657, 0.088, 0.9226], ["O", 0.2568, 0.8309, 0.872], ["O", 0.5491, 0.8507, 0.6587], ["O", 0.1876, 0.4725, 0.6941], ["O", 0.511, 0.5082, 0.6142], ["O", 0.0147, 0.6132, 0.9152], ["Si", 0.5159, 0.0757, 0.8325], ["Ca", 0.3727, 0.5818, 0.7926], ["O", 0.8348, 0.1603, 0.9648], ["Si", 0.1424, 0.3307, 0.8999], ["O", 0.1385, 0.8369, 0.9658], ["O", 0.9715, 0.2733, 0.661], ["Ca", 0.2178, 0.0912, 0.7463], ["Si", 0.4516, 0.9283, 0.7391], ["O", 0.6939, 0.6401, 0.7132], ["O", 0.8048, 0.654, 0.6171], ["O", 0.0264, 0.0125, 0.6161], ["Si", 0.0009, 0.315, 0.6286], ["Si", 0.4191, 0.842, 0.6389], ["O", 0.9865, 0.4113, 0.8392], ["Si", 0.6517, 0.6407, 0.6293], ["O", 0.8516, 0.6843, 0.9678], ["Si", 0.515, 0.3093, 0.7919], ["O", 0.2011, 0.4079, 0.7468], ["Ca", 0.6806, 0.2435, 0.7325], ["Ca", 0.0513, 0.001, 0.889], ["O", 0.5462, 0.2334, 0.9237], ["Si", 0.989, 0.8308, 0.9558], ["Si", 0.3441, 0.4412, 0.9439], ["O", 0.1082, 0.4357, 0.9192], ["O", 0.9805, 0.9339, 0.843], ["Si", 0.6926, 0.6471, 0.7987], ["O", 0.3373, 0.1544, 0.9638], ["O", 0.6392, 0.1008, 0.6873], ["O", 0.4812, 0.8475, 0.7126], ["O", 0.6472, 0.3259, 0.7729], ["O", 0.9593, 0.5167, 0.6768], ["O", 0.9929, 0.9781, 0.9657], ["O", 0.6188, 0.5962, 0.6623], ["Si", 0.9943, 0.472, 0.9322], ["O", 0.5506, 0.8864, 0.9208], ["O", 0.6663, 0.7924, 0.6163], ["Si", 0.8111, 0.8057, 0.7044], ["O", 0.7906, 0.6586, 0.826], ["O", 0.1278, 0.6598, 0.7177], ["O", 0.8522, 0.1805, 0.6144], ["O", 0.622, 0.7489, 0.7965], ["O", 0.9158, 0.828, 0.6787], ["O", 0.6636, 0.0907, 0.8207], ["Si", 0.9429, 0.7693, 0.8417], ["Si", 0.1755, 0.0188, 0.6277], ["O", 0.7497, 0.9198, 0.6975], ["O", 0.3543, 0.7151, 0.9658], ["O", 0.086, 0.8035, 0.7577], ["O", 0.3224, 0.0009, 0.9159], ["O", 0.5529, 0.4805, 0.7981], ["O", 0.8095, 0.6854, 0.7729], ["O", 0.4745, 0.4617, 0.9654], ["O", 0.9223, 0.2587, 0.7749], ["O", 0.4927, 0.981, 0.6166], ["O", 0.5965, 0.363, 0.6914], ["Ca", 0.7595, 0.3178, 0.6578], ["O", 0.2592, 0.0803, 0.8665], ["Si", 0.1507, 0.4532, 0.8398], ["Si", 0.9503, 0.8343, 0.7633], ["Si", 0.6064, 0.9337, 0.6888], ["O", 0.6857, 0.3735, 0.9669], ["O", 0.1763, 0.2146, 0.7094], ["O", 0.9996, 0.4635, 0.6171], ["Si", 0.4207, 0.0987, 0.9425], ["Ca", 0.7476, 0.0013, 0.7875], ["O", 0.0776, 0.7528, 0.8284], ["Ca", 0.8119, 0.3325, 0.8098], ["O", 0.1463, 0.3241, 0.6151], ["O", 0.3883, 0.0321, 0.7278], ["O", 0.3488, 0.2216, 0.7818]]}, "definitions": "The barrier for holes is the channel's valence edge less the insulator's, and that for electrons is the insulator's conduction edge less the channel's. By our own rule, the glass's valence edge passes over one filled level for every 20 anions, which in oxides usually puts it 0.2 to 0.7 eV under the highest, and with nitrogen can put it further. Its conduction edge passes over up to as many empty levels that are spread over fewer than ten atoms.", "run_times": ["r²SCAN and HSE06 on the channel's crystal (8 atoms): 8 s on 16 vCPUs (Intel Xeon).", "melt, quench and vibrations of the glass with PET-MAD, 6 runs (116 atoms): 2,373 to 3,043 s each on 4 vCPUs (AMD EPYC).", "r²SCAN relaxation of the glass in the DFT code, 6 runs (116 atoms): 282 to 1,093 s each on 16 vCPUs (AMD EPYC, Intel Xeon).", "levels of the glass in the DFT code, once with HSE06 and twice with dielectric-dependent PBE0, 6 runs (116 atoms): 269 to 482 s each on 16 vCPUs (AMD EPYC, Intel Xeon).", "melt and quench of the insulator on the channel with PET-MAD, 10 runs (288 atoms): 1,210 to 2,579 s each on 16 vCPUs (AMD EPYC).", "r²SCAN relaxation of the stack in the DFT code, 10 runs (384 atoms): 180 to 363 s each on 16 vCPUs (AMD EPYC, Intel Xeon)."]}